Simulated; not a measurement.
{"formula": "LaCuOSe", "space_group": "P4/nmm", "property": "each d shell's own U and V, and the gap and moments with them", "method": {"name": "linear response for U and V in r²SCAN, starting from the crystal as relaxed in r²SCAN", "program": "dft", "settings": {"element": "Cu"}, "run_in": "r²SCAN+U+V", "as_run": ["Linear response in the DFT code, in r²SCAN, gives this crystal no U. Cu has a full d shell, with every orbital at least 97% filled, and a full shell barely responds to a shift of its levels, so that a U from it would mean nothing."], "in_general": "U, the repulsion within a d shell, and V, that with the ligands' p shells, come from their occupations' response to shifted levels, self-consistently in r²SCAN, on the ground state's structure and magnetic order. A U belongs to its functional and orbitals, here the 2+ ions'. Gaps missed measured ones by 0.4 eV on average in chlorides, bromides and chalcogenides, and 1 in oxides. MnF₂'s is over 3 eV too narrow. The DFT code calculates the states, their responses and each U and V. Our own scripts take means, gaps and orbitals' shares from its outputs, and the middle of any V that it gives only as a range."}, "structure": {"origin_choice": 2, "cell": {"a": 4.057, "c": 8.815}, "sites": [["La", "2c", 0.25, 0.25, 0.3596], ["Cu", "2a", 0.75, 0.25, 0], ["O", "2b", 0.75, 0.25, 0.5], ["Se", "2c", 0.25, 0.25, 0.8331]], "relaxed_in": "r²SCAN", "starting_structure": "a measured one from the Crystallography Open Database"}, "values": {"mean_U_by_linear_response_in_r²SCAN_in_eV": null, "mean_V_to_the_ligands_by_linear_response_in_r²SCAN_in_eV": null, "band_gap_by_r²SCAN+U+V_in_eV": null, "band_gap_by_r²SCAN+U_with_its_own_U_and_no_V_in_eV": null, "largest_moment_of_an_atom_by_r²SCAN+U+V_in_μB": null}, "notes_on_the_results": {"notes": ["Linear response in the DFT code, in r²SCAN, gives this crystal no U. Cu has a full d shell, with every orbital at least 97% filled, and a full shell barely responds to a shift of its levels, so that a U from it would mean nothing."]}, "run_times": {"this_calculation": ["r²SCAN+U+V ground state (8 atoms, 18 k-points): 5 s on 4 vCPUs (AMD EPYC)."]}}